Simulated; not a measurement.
{"formula": "Ca3AgGe3", "space_group": "Cmcm", "property": "Bader charges", "method": {"name": "r²SCAN, with Bader's analysis of the density", "program": "our DFT code", "known_error": "In our tests on over 100 crystals, our DFT code's and VASP's mean charges of an element differed by 0.01 e in the median, and by about 0.3 e at most, in perchlorates, where our DFT code's match a calculation with all the electrons."}, "notes": ["Sites are numbered by element in the order of the structure's list, and are given only where an element's atoms differ by 0.05 e or more.", "A Bader charge is not an oxidation state: in a salt it's usually smaller, and in an alloy it also counts how the atoms share the space.", "Our own script averages the atoms' charges, and gives any maximum of the density on a bond between two like atoms of a non-metal or metalloid to those atoms.", "Electrons between the atoms, as in an electride, count as an atom's unless the density has a maximum there."], "structure": {"cell": {"a": 4.344, "b": 10.742, "c": 14.134}, "sites": [["Ca", "4c", 0, 0.015, 0.25], ["Ca", "8f", 0, 0.296, 0.1022], ["Ag", "4a", 0, 0, 0], ["Ge", "4c", 0, 0.7257, 0.25], ["Ge", "8f", 0, 0.4123, 0.5996]], "relaxed_in": "r²SCAN", "starting_structure": "a calculated one from the Alexandria database"}, "values": {"mean_charges_e": {"Ca": 1.37, "Ag": -0.43, "Ge": -1.23}, "charges_of_unlike_sites_e": {"Ge1": -1.36, "Ge2": -1.16}, "mean_basin_volumes_Å3": {"Ca": 14.9, "Ag": 25.9, "Ge": 31.5}}, "ground_state": {"method": "r²SCAN", "program": "our DFT code", "energy_above_hull_meV_per_atom": 41, "magnetic_order": "none"}, "run_times": {"this_property": ["Our DFT code, r²SCAN single point with Bader charges (14 atoms, 288 k-points): 20 s on 16 vCPUs (Intel Xeon)."]}}